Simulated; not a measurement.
{"formula": "CrNi12Pt3", "space_group": "P4/mmm", "property": "magnetic ground state among collinear orders", "method": {"name": "r²SCAN", "program": "dft", "known_error": "On metals of V to Ni other than oxides and halides in our tests, it told rightly whether a magnet has a net moment or is an antiferromagnet in 82 of 96, made strong magnets' net moments 14% too large on average, and gave moments to 13 of 22 that have no magnetic order. Its competing phases and elements may have used any of our builds. Put on one zero, their energies agreed within 0.13 meV per atom in nine of ten, but about one magnetic run in fifty ended in another state."}, "notes": ["The moments are spins alone, and a site's is that within a sphere whose radius is about 0.4 of its atom's shortest bond.", "A label such as Ni1 counts that element's sites, in the structure's order.", "The values with spin–orbit coupling rest on a further run, with no atom moved and the spins started along c. All the others leave it out.", "Moments that are too large can reverse the polarisation's sign, as they do in iron.", "r²SCAN puts the magnetic metals Cr, Fe and Co too low in energy beside many of their compounds, so one that has been made can seem unstable, most of all where that element is among its competing phases.", "In our tests r²SCAN made most magnetic metals' net moments too large, a few by over half. A weak moment can be several times too large, and even a large one may not be real."], "caution": "Some of these results are doubtful; see the notes after them.", "structure": {"cell": {"a": 3.605, "c": 14.433}, "sites": [["Cr", "1a", 0, 0, 0], ["Ni", "1c", 0.5, 0.5, 0], ["Ni", "1d", 0.5, 0.5, 0.5], ["Ni", "2h", 0.5, 0.5, 0.2467], ["Ni", "4i", 0, 0.5, 0.1211], ["Ni", "4i", 0, 0.5, 0.3735], ["Pt", "1b", 0, 0, 0.5], ["Pt", "2g", 0, 0, 0.248]], "relaxed_in": "r²SCAN", "starting_structure": "a calculated one from the Alexandria database"}, "values": {"magnetic_order": "ferrimagnetic", "kind_of_order_is_decided_in_this_method": false, "net_moment_μB_per_formula_unit": 9.36, "magnetisation_T": 0.58, "site_moments_μB": {"Cr": [2.76, -2.83], "Ni1": 0.51, "Ni2": 0.89, "Ni3": 0.84, "Ni4": 0.62, "Ni5": 0.89, "Pt1": 0.35, "Pt2": [0.37, 0.33]}, "spin_polarisation_at_fermi_level_percent": -57, "with_spin_orbit": {"sizes_of_spin_moments_μB": {"Cr": 2.79, "Ni": {"from": 0.5, "to": 0.88}, "Pt": 0.35}, "net_spin_moment_μB_per_formula_unit": 9.22}, "without_it_on_the_same_k_points": {"sizes_of_spin_moments_μB": {"Cr": 2.79, "Ni": {"from": 0.52, "to": 0.89}, "Pt": 0.35}, "net_spin_moment_μB_per_formula_unit": 9.42}, "list_of_orders": [{"order": "spins opposed in all of the Cr–Cr pairs at 3.60 Å and half at 14.43 Å", "energy_meV_per_magnetic_atom": -0.2}, {"order": "parallel spins", "energy_meV_per_magnetic_atom": 0}, {"order": "spins opposed in all of the Cr–Cr pairs at 3.60 Å and all at 14.43 Å", "energy_meV_per_magnetic_atom": 0.1}, {"order": "the ground state's order (spins opposed in all of the Cr–Cr pairs at 3.60 Å and none at 14.43 Å)", "energy_meV_per_magnetic_atom": 0.3}]}, "ground_state": {"method": "r²SCAN", "program": "dft", "energy_above_hull_meV_per_atom": 55}, "notes_on_the_results": {"notes": ["By their coarse meshes of k-points, the list's energies can be several meV off.", "The polarisation is averaged over about 0.1 eV, and is negative since it favours the minority spin.", "The magnetic order is undecided, since the lowest states are too close to rank with confidence. One of them has a net moment of 12.6 μB per formula unit, and the values are for another. Spins are opposed in half of the Cr–Ni4 pairs at 2.51 Å and in none of the Ni1–Ni4 pairs at 2.51 Å.", "This is the lowest state found from nine collinear starts. The list's distances and energies, per Cr or Ni atom, are from rougher runs with fewer k-points, on the structure to which parallel spins first relaxed. With the two compared states relaxed and with the full k-points, this state lies 0.6 meV per Cr or Ni atom below parallel spins. The order that is lowest in the list ends 0.1 meV per Cr or Ni atom above this one. The list leaves out further states, from +7.6 up.", "Parallel spins gain 0.5 meV per Cr or Ni atom by a distortion that changes the crystal's symmetry, to which an opposed order led, and the comparison allows for that."]}}